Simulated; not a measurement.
{"formula": "SrMnN3", "space_group": "Cmcm", "property": "magnetic moments under pressure", "method": {"name": "r²SCAN, from cells of slightly less and more volume with the shape and atoms relaxed, at 0 K", "program": "dft", "known_error": "In our tests of r²SCAN on three strongly magnetic metals, the net moment's fall with pressure was within 12% of the measured one in two of them, but three times too small in YFe₂, and in 29 crystals whose d ln m/d ln V was 1 or more, another meta-GGA found no magnetic order in half, and typically differed by a factor of two in the rest."}, "notes": ["The remaining notes are on the crystal's structure and ground state.", "r²SCAN can give a metal moments that are too large, or that the real one lacks, and can choose the wrong order."], "caution": "Some of these results are doubtful; see the notes after them.", "values": {"log_moment_slope_with_log_volume": 2.31, "hydrostatic_bulk_modulus_GPa": 91.6}, "structure": {"cell": {"a": 4.094, "b": 11.976, "c": 5.558}, "sites": [["Sr", "4c", 0, 0.3741, 0.25], ["Mn", "4c", 0, 0.0901, 0.25], ["N", "4a", 0, 0, 0], ["N", "8g", 0.1536, 0.6857, 0.25]], "relaxed_in": "r²SCAN", "starting_structure": "a calculated one from the Alexandria database"}, "ground_state": {"method": "r²SCAN", "program": "dft", "energy_above_hull_meV_per_atom": 65, "magnetic_order": "antiferromagnetic"}, "notes_on_the_results": {"notes": ["With 2% less and more volume (steps of 0.02 in ln V), and the shape and atoms relaxed, in the same magnetic order, the pressure changes by +1.91 and −1.75 GPa, which is a bulk modulus of 91.6 GPa. Each 1% of volume changes a by 0.21%, b by 0.36% and c by 0.42%.", "The integral of the spin density's size, which is 0.46 μB per atom, changes by −4.65% when squeezed and by +4.59% when stretched, so d ln m/d ln V is 2.31.", "Its elastic constants didn't settle whether the structure is mechanically stable, and these results are for it with its symmetry kept.", "The remaining notes are on the crystal's structure and ground state.", "Without a U, r²SCAN may turn an insulating nitride with moments into a metal: in our tests HSE06 opened a gap of over 0.3 eV in 12 of 40 such metals."]}, "run_times": {"this_property": ["r²SCAN relaxation in a fixed cell, 6 runs (10 atoms, 648 k-points, spin-polarised): from 24 s (2 steps) to 69 s (5 steps) on 16 vCPUs (AMD EPYC), summing to 4.8 min."]}}